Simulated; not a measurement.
{"formula": "CaGe2", "space_group": "R-3m", "property": "Seebeck coefficient against doping and temperature", "of": {"carriers": "holes"}, "method": {"name": "Boltzmann equation at a constant relaxation time, on r²SCAN's bands with spin–orbit coupling", "program": "The DFT code and BoltzTraP2 26.3.1", "known_error": "In our tests on six undoped semimetals at 300 K, it had the wrong sign in four, and missed the measured coefficients by 9 to 177 μV/K. In later tests with the DFT code on ScAs and WSi₂, whose bands overlap by over 1 eV, it had the right signs, and missed their small coefficients by up to 7 μV/K. Our only test on a doped crystal whose bands overlap by over 0.1 eV in r²SCAN was Cu₃SbSe₄, which is really a semiconductor, and there it missed measured coefficients by up to 340 μV/K. Our checks add no k-points between the lines that a note describes, so a value can occasionally be off by several times what they show, above all where many bands cross near an edge, as in a supercell."}, "notes": ["Each mass is that of one parabolic band with as many holes and the same conductivity or Seebeck coefficient. Those are of the holes alone, and count the undoped crystal's own among them.", "The values without an axis are for grains of all orientations side by side.", "While one sign of carrier conducts, the coefficient depends on how the relaxation time changes with energy, and not on its length. The second set of values has scattering in proportion to the density of states, which in doped crystals missed measurements by more, nearly always falling short, and sometimes had the wrong sign. Among undoped semimetals it had the measured sign in CoSi, NbP, NbAs, TaAs and ScAs, but on r²SCAN's bands not in Fe₂VAl.", "Doping only moves the Fermi level in the static crystal's bands, which is crude at 10²¹ per cm³. Phonon drag and polarons are left out, and whether the crystal can be so doped or so heated isn't calculated."], "caution": "Some of these results are doubtful; see the notes after them.", "structure": {"cell": {"a": 3.999, "c": 30.387}, "sites": [["Ca", "6c", 0, 0, 0.0808], ["Ge", "6c", 0, 0, 0.1847], ["Ge", "6c", 0, 0, 0.3502]], "relaxed_in": "r²SCAN", "starting_structure": "a calculated one from the Materials Project"}, "values": {"net_doping_per_cm3": [1e+18, 1e+19, 1e+20, 1e+21], "seebeck_coefficient_microvolt_per_K": {"300 K": [-45, -45, -40, 10], "600 K": [-65, -64, -54, 20], "900 K": [-74, -73, -61, 28]}, "seebeck_coefficient_with_scattering_by_density_of_states_microvolt_per_K": {"300 K": [49, 51, 71, -2], "600 K": [72, 72, 70, -4], "900 K": [64, 63, 58, -5]}, "seebeck_coefficient_by_axis_microvolt_per_K": {"a": {"300 K": [-60, -60, -57, 10], "600 K": [-90, -89, -80, 19], "900 K": [-105, -104, -94, 27]}, "c": {"300 K": [-7, -6, -4, 10], "600 K": [-1, 0, 5, 20], "900 K": [5, 5, 12, 30]}}, "conductivity_over_relaxation_time_1e18_per_ohm_m_s": {"300 K": [44, 43, 39, 62], "600 K": [46, 45, 42, 61], "900 K": [49, 49, 46, 61]}, "conductivity_over_relaxation_time_by_axis_1e18_per_ohm_m_s": {"a": {"300 K": [47, 46, 40, 52], "600 K": [49, 49, 43, 51], "900 K": [53, 53, 48, 51]}, "c": {"300 K": [37, 37, 37, 81], "600 K": [39, 39, 39, 81], "900 K": [42, 42, 42, 80]}}, "undoped_seebeck_coefficient_microvolt_per_K": {"300 K": -45, "600 K": -65, "900 K": -74}, "undoped_seebeck_coefficient_with_scattering_by_density_of_states_microvolt_per_K": {"300 K": 49, "600 K": 72, "900 K": 64}, "undoped_seebeck_coefficient_by_axis_microvolt_per_K": {"a": {"300 K": -60, "600 K": -90, "900 K": -105}, "c": {"300 K": -7, "600 K": -1, "900 K": 5}}, "undoped_conductivity_over_relaxation_time_1e18_per_ohm_m_s": {"300 K": 44, "600 K": 46, "900 K": 49}, "undoped_conductivity_over_relaxation_time_by_axis_1e18_per_ohm_m_s": {"a": {"300 K": 47, "600 K": 49, "900 K": 53}, "c": {"300 K": 37, "600 K": 39, "900 K": 42}}, "undoped_carriers_of_each_sign_per_cm3": {"300 K": 2.4e+20, "600 K": 2.6e+20, "900 K": 3.1e+20}, "fermi_level_below_the_valence_band_top_eV": {"300 K": [0.44, 0.44, 0.46, 0.98], "600 K": [0.47, 0.47, 0.49, 0.97], "900 K": [0.5, 0.5, 0.53, 0.96]}, "conductivity_mass_in_electron_masses": {"300 K": [0.28, 0.28, 0.28, 0.46], "600 K": [0.29, 0.29, 0.3, 0.46], "900 K": [0.31, 0.31, 0.32, 0.46]}, "seebeck_mass_in_electron_masses": {"300 K": [0.21, 0.22, 0.22, null], "600 K": [0.22, 0.22, 0.23, 0.33], "900 K": [0.23, 0.23, 0.24, 0.33]}, "highest_power_factor_over_relaxation_time_1e10_W_per_m_K2_s": {"300 K": null, "600 K": 2.4, "900 K": 4.9}, "doping_at_that_power_factor_per_cm3": {"300 K": null, "600 K": 8e+20, "900 K": 1e+21}, "seebeck_coefficient_at_that_power_factor_microvolt_per_K": {"300 K": null, "600 K": 21, "900 K": 28}, "overlap_of_these_bands_eV": 0.52}, "ground_state": {"method": "r²SCAN", "program": "dft", "energy_above_hull_meV_per_atom": 0, "magnetic_order": "none"}, "notes_on_the_results": {"notes": ["The undoped crystal's own electrons and holes change the coefficient by 10 μV/K or more up to 10²⁰ per cm³ at 300 K, up to 10²⁰ at 600 K and up to 10²⁰ at 900 K, and the second set's often at heavier doping and lower temperature too. Those values, of which some even have their sign reversed, hang on the overlap, and on giving electrons and holes the same relaxation time. r²SCAN can close a real gap. HSE06 gives these bands no gap.", "The bands have an overlap of 0.52 eV, against an overlap of 0.53 eV without spin–orbit coupling. A narrow gap or an overlap can change much with the method, and these results with it.", "Within 0.3 eV of their top, the valence bands have maxima at a point near k = (0.06, 0, 0.17) (one valley). Here k is in the reciprocal axes of the conventional cell. Valleys with a barrier of under 15 meV between them count as one. Where two bands cross, the interpolation can make the crossing look like a valley.", "The sums count the calculated bands' states within 1.2 eV of the band edges, with BoltzTraP2's limit on the Fermi function's argument (fd._FD_XMAX) set to 60. For the second set, our script finds the mean squared velocity at each energy in bins of 0.005 meV, on up to eight randomly shifted k-meshes.", "BoltzTraP2 interpolated the bands from 3,277 k-points that symmetry leaves distinct, and misses further points near the edges by about 1 meV. The crystal's lattice planes lie up to 10.1 Å apart, so each k-point near a band edge was put on a line of 16 across the zone, at right angles to those planes. As a check, the sums were repeated with lines of half as many, and with a Fourier series that is smoother from one line to the next, and on a coarser mesh of the interpolated bands, each time with other random shifts. That changes the given tables of Seebeck coefficients and conductivities by 4% or less, with a coefficient's size taken as at least 86 μV/K and at most 500. Any that it changes by over 5%, or doesn't give, is null, as is an axis's coefficient wherever its conductivity is. So is any mass or power factor that rests on one, or itself changes by over 10%, or whose best doping isn't settled.", "If the real crystal has a gap, even HSE06 may leave it too narrow or closed, since the structure was relaxed without one, which can move the bonds that set it.", "The undoped values hang on the overlap, and the coefficient above all on the assumption that electrons and holes have the same relaxation time. At 300, 600 and 900 K the two sets disagree even in its sign, so the bands alone don't settle it.", "The highest power factor is sought among the dopings of 10¹⁷ to 10²¹ per cm³ that give the coefficient the carriers' own sign, and leave the Fermi level within 0.5 eV of the overlap. At 900 K it is still rising at one of those limits. At 600 and 900 K its coefficient is under 100 μV/K in size, so the carriers' own conduction of heat would leave a poor thermoelectric."]}, "run_times": {"this_property": ["r²SCAN+SOC single point with band energies, 4 runs (6 atoms, 432 k-points): from 13 s (bands at 42 k-points) to 40 s (bands at 260 k-points) on 16 vCPUs, summing to 83 s.", "r²SCAN+SOC single point with band energies, 11 runs (6 atoms, 432 k-points): from 76 s to 4.7 min (both of those: bands at 233 k-points) on 4 vCPUs (Intel Xeon), summing to 35 min.", "BoltzTraP2, band interpolation and Boltzmann transport, 2 runs (6 atoms, 7 bands, 3,277 irreducible k-points): 3.3 to 4.0 min each on 16 vCPUs (AMD EPYC).", "BoltzTraP2, band interpolation and Boltzmann transport, 2 runs (6 atoms, 7 bands): 2.1 min (2,325 irreducible k-points) and 2.9 min (3,277 irreducible k-points) on 4 vCPUs (AMD EPYC).", "BoltzTraP2, band interpolation and search for valleys (6 atoms, 7 bands, 717 irreducible k-points): 34 s on 4 vCPUs (AMD EPYC).", "Together these used 5.0 vCPU-hours."]}}